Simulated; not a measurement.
{"formula": "La3MnGaS7", "space_group": "P6_3", "property": "spontaneous polarisation and its reversal", "method": {"name": "r²SCAN, by the Berry phase along a path from a relaxed non-polar structure, at 0 K", "program": "The DFT code, with our own scripts for that structure, the path, the branch and the barrier", "known_error": "The error of these figures isn't known, since our tests against measurement counted no such run."}, "notes": ["Of six far references that were found, DFT was given only the two that a learned potential, PET-OMat, chose after relaxing each itself. No value here is the potential's.", "References were sought only in the crystal's primitive cell. An antipolar order that needs a larger cell wasn't tried, and could lie far lower, even below the crystal.", "The search can miss a real ferroelectric, as in our tests it did NaNO₂, which reverses by turning its groups.", "The remaining notes are on the crystal's structure and ground state.", "r²SCAN can choose the wrong magnetic order, or give one to a crystal that really has none."], "caution": "Some of these results are doubtful; see the notes after them.", "values": {"spontaneous_polarisation_μC_per_cm2": null, "switching_barrier_upper_bound_meV_per_atom": null, "polar_well_depth_upper_bound_meV_per_atom": null, "ideal_switching_field_upper_bound_MV_per_cm": null}, "structure": {"cell": {"a": 10.266, "c": 6.068}, "sites": [["La", "6c", 0.1394, 0.3748, 0], ["Mn", "2a", 0, 0, 0.2186], ["Ga", "2b", "1/3", "2/3", 0.5814], ["S", "2b", "1/3", "2/3", 0.2131], ["S", "6c", 0.0883, 0.2334, 0.4602], ["S", "6c", 0.1003, 0.5823, 0.7291]], "relaxed_in": "r²SCAN", "starting_structure": "a measured one from the Crystallography Open Database"}, "ground_state": {"method": "r²SCAN", "program": "dft", "energy_above_hull_meV_per_atom": 0, "magnetic_order": "antiferromagnetic"}, "notes_on_the_results": {"notes": ["This run failed a check, so its figures are only in these notes, as calculated, and aren't given as values. The route that was found is so long and so high that it says little of the crystal's own polarisation.", "The polarisation came out as 48.7 μC/cm², along −c. The polarisation is the change from the reference, a non-polar structure halfway to the reversed crystal, on the one branch that the Berry phase follows over 11 points of a path from there to the crystal, which are interpolated and not relaxed. It is the charge that this route carries, and one that moves other atoms, or turns whole molecules, can give another size or the opposite sign.", "Relaxed with its symmetry held, the reference has space group P6_3/m, and came out 196 meV per atom above the crystal.", "With its own axes and origin, it has a = 10.89 Å and c = 5.381 Å, with La at 6h (0.3736, 0.099, 0.25), Mn at 2b (0, 0, 0), Ga at 2c (1/3, 2/3, 0.25), S at 2d (2/3, 1/3, 0.25), S at 6h (0.0745, 0.8485, 0.25) and S at 6h (0.1003, 0.5707, 0.25).", "From the reference to the crystal, the crystal's sites move along the polarisation by La +0.68, Mn +0.87, Ga +0.18, S1 −0.62, S2 +0.92 and S3 −0.71 Å, measured from the mean of the S atoms.", "Barrier to reversal: 196 meV per atom, since the reference is the top of the path. Another route could be easier.", "Ideal switching field: 80.6 MV/cm, from the path's steepest slope of the energy against the polarisation, with the whole crystal turning over at once. Real crystals switch at far lower fields, by moving the walls between domains, if they don't break down first.", "The path has a gap at every point that was calculated, and the reference's is 1.64 eV.", "Another reference, in space group P-1, lies 214 meV per atom above the crystal. Its unrelaxed path's barrier is 214 meV per atom. By that route the polarisation would be 21.6 μC/cm² along +c, since other atoms end in other places, and so more or less charge is carried across the crystal.", "The search found only far references, which take a large shear, or a shift of over 1.2 Å for some atom or 0.56 Å as a root mean square. A real crystal may well not switch by so long a route.", "The remaining notes are on the crystal's structure and ground state.", "Without a U, the gap in r²SCAN of a compound with moments on an open d shell can be several times too narrow."]}, "run_times": {"this_property": ["The learned potential PET-OMat, screening of polarisation-switching paths (24 atoms, 6 paths): 37 s on 4 vCPUs (AMD EPYC).", "r²SCAN relaxation, 4 runs (24 atoms, spin-polarised): from 43 s (45 k-points, 2 steps) to 2.3 min (24 k-points, 11 steps) on 16 vCPUs (Intel Xeon), summing to 5.0 min.", "r²SCAN single point, 2 runs (24 atoms, spin-polarised): 24 s (112 k-points) and 43 s (80 k-points) on 16 vCPUs (Intel Xeon).", "r²SCAN single point with band energies, 5 runs (24 atoms, spin-polarised): from 50 s (112 k-points, bands at 27 k-points) to 2.5 min (80 k-points, bands at 36 k-points) on 16 vCPUs (Intel Xeon), summing to 7.0 min.", "r²SCAN single point with Berry-phase polarisation, 21 runs (24 atoms, spin-polarised): from 20 s to 54 s (both of those: 45 k-points) on 16 vCPUs (Intel Xeon), summing to 12 min.", "Together these used 6.8 vCPU-hours."]}}